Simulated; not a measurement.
{"formula": "ErAuSn", "space_group": "F-43m", "property": "Seebeck coefficient against doping and temperature", "of": {"carriers": "electrons"}, "method": {"name": "Boltzmann equation at a constant relaxation time, on HSE06's bands without spin–orbit coupling, as our own script fitted them to its levels and r²SCAN's", "program": "Our DFT code and BoltzTraP2 26.3.1", "known_error": "In our tests on five undoped semimetals at 300 K, it had the wrong sign in two, and missed the measured coefficients by 8 to 79 μV/K, while it gave another, Fe₂VAl, a false gap of about 1 eV. In later tests with our DFT code on ScAs and WSi₂, whose bands overlap by over 1 eV, it had the right signs, and missed their small coefficients by up to 7 μV/K. In our tests on 16 doped crystals with gaps under 1 eV in r²SCAN, it missed 66 measured coefficients by 20 μV/K in the median, and nine in ten by under 70. Those tests were with spin–orbit coupling."}, "notes": ["BoltzTraP2 interpolated the bands from 187 k-points that symmetry leaves distinct, and misses further points near the edges by about 3 meV.", "The undoped values hang on the gap, and the coefficient above all on the assumption that electrons and holes have the same relaxation time.", "Each mass is that of one parabolic band with as many electrons and the same conductivity or Seebeck coefficient. Those are of the electrons alone, and count the undoped crystal's own among them.", "While one sign of carrier conducts, the coefficient depends on how the relaxation time changes with energy, and not on its length. The second set of values has scattering in proportion to the density of states, which in doped crystals missed measurements by more, nearly always falling short, and sometimes had the wrong sign.", "The highest power factor is sought among the dopings of 10¹⁷ to 10²¹ per cm³ that give the coefficient the carriers' own sign, and leave the Fermi level within 0.5 eV of the gap.", "Doping only moves the Fermi level in the static crystal's bands, which is crude at 10²¹ per cm³. Phonon drag and polarons are left out, and whether the crystal can be so doped or so heated isn't calculated.", "The remaining notes are on the crystal's structure and ground state.", "Er is calculated as trivalent, with its 4f electrons held in the core, so their moment and levels are left out. Its PAW file is pslibrary's, regenerated with an added f projector that was set by agreement with VASP.", "In an intermetallic compound, boride, carbide or silicide of a transition metal, the gap in r²SCAN can be too wide as well as too narrow.", "With spin–orbit coupling a gap in r²SCAN is usually too narrow, so it needn't be nearer the real one than the gap without.", "The ground state's values with spin–orbit coupling are our DFT code's without it, plus the changes that VASP finds in r²SCAN, since our DFT code can't add it with our PAW files that hold 4f electrons in the core."], "structure": {"cell": {"a": 6.639}, "sites": [["Er", "4a", 0, 0, 0], ["Au", "4c", 0.25, 0.25, 0.25], ["Sn", "4b", 0.5, 0.5, 0.5]], "relaxed_in": "r²SCAN", "starting_structure": "a measured one from the Crystallography Open Database"}, "values": {"net_doping_per_cm3": [1e+18, 1e+19, 1e+20, 1e+21], "seebeck_coefficient_microvolt_per_K": {"300 K": [-245, -313, -135, -30], "600 K": [-11, -108, -197, -60], "900 K": [-3, -30, -173, -87]}, "seebeck_coefficient_with_scattering_by_density_of_states_microvolt_per_K": {"300 K": [-174, -276, -108, -17], "600 K": [27, -58, -160, -36], "900 K": [23, 2, -127, -56]}, "conductivity_over_relaxation_time_1e18_per_ohm_m_s": {"300 K": [0.15, 0.84, 8.2, 73], "600 K": [2.0, 2.2, 8.2, 72], "900 K": [6.3, 6.3, 9.7, 70]}, "undoped_seebeck_coefficient_microvolt_per_K": {"300 K": 10, "600 K": 1, "900 K": 0}, "undoped_seebeck_coefficient_with_scattering_by_density_of_states_microvolt_per_K": {"300 K": 72, "600 K": 37, "900 K": 26}, "undoped_conductivity_over_relaxation_time_1e18_per_ohm_m_s": {"300 K": 0.12, "600 K": 2.0, "900 K": 6.3}, "undoped_carriers_of_each_sign_per_cm3": {"300 K": 7.1e+17, "600 K": 1.2e+19, "900 K": 3.9e+19}, "fermi_level_above_the_conduction_band_bottom_eV": {"300 K": [-0.08, -0.03, 0.05, 0.31], "600 K": [-0.1, -0.08, 0.02, 0.31], "900 K": [-0.11, -0.1, -0.01, 0.29]}, "conductivity_mass_in_electron_masses": {"300 K": [0.34, 0.34, 0.34, 0.39], "600 K": [0.35, 0.35, 0.35, 0.39], "900 K": [0.36, 0.36, 0.36, 0.4]}, "seebeck_mass_in_electron_masses": {"300 K": [1.2, 1.2, 1.1, 1.0], "600 K": [1.1, 1.1, 1.1, 1.0], "900 K": [1.1, 1.1, 1.1, 1.0]}, "highest_power_factor_over_relaxation_time_1e10_W_per_m_K2_s": {"300 K": 15, "600 K": 37, "900 K": 60}, "doping_at_that_power_factor_per_cm3": {"300 K": 9e+19, "600 K": 2e+20, "900 K": 5e+20}, "seebeck_coefficient_at_that_power_factor_microvolt_per_K": {"300 K": -143, "600 K": -141, "900 K": -129}, "gap_of_these_bands_eV": 0.2}, "ground_state": {"method": "r²SCAN", "program": "our DFT code", "energy_above_hull_meV_per_atom": 0, "magnetic_order_without_4f_moments": "none"}, "notes_on_the_results": {"notes": ["The bands are r²SCAN's, corrected by a fit to HSE06's own levels at 58 k-points. Near the edges the fit misses a point that is left out of it by about 1 meV, on average.", "The bands have a gap of 0.20 eV, against a gap of 0.12 eV in r²SCAN. The 4f electrons of Er are held in the core. That leaves out their moments, which would scatter the carriers, and their levels, which may lie in the gap and trap them.", "Within 0.3 eV of their bottom, the conduction bands have minima at X (3 valleys). Valleys with a barrier of under 15 meV between them count as one.", "These bands leave out spin–orbit coupling, which our DFT code can't give with the PAW files that we made to hold 4f in the core. It would change the coefficient wherever it splits or moves a band's edge. In VASP's r²SCAN, the bands have an overlap of 0.07 eV with it, and a gap of 0.10 eV without.", "The undoped crystal's own electrons and holes change the coefficient by 10 μV/K or more up to 10¹⁸ per cm³ at 300 K, up to 10¹⁹ at 600 K and up to 10²⁰ at 900 K, and the second set's often at heavier doping and lower temperature too. Those values hang on the gap, and on giving electrons and holes the same relaxation time."]}, "run_times": {"this_property": ["Our DFT code, r²SCAN single point with band energies, 5 runs (3 atoms, 6×6×6 k-mesh): from 9 s (bands at 10 k-points) to 16 s (bands at 83 k-points) on 4 vCPUs (Intel Xeon), summing to 58 s.", "Gaussian-process model of a hybrid's correction to the bands, 3 runs: 2 s each on 4 vCPUs (Intel Xeon), summing to 6 s.", "Our DFT code, HSE06 single point with band energies, 2 runs (3 atoms, 5×5×5 k-mesh, light settings): 73 s (bands at 20 k-points) and 92 s (bands at 28 k-points) on 16 vCPUs (AMD EPYC).", "BoltzTraP2, band interpolation and Boltzmann transport (3 atoms, 4 bands, 187 irreducible k-points): 12 s on 4 vCPUs (Intel Xeon).", "BoltzTraP2, band interpolation and search for valleys (3 atoms, 4 bands, 187 irreducible k-points): 16 s on 4 vCPUs (Intel Xeon).", "Together these used 50 vCPU-minutes."]}}